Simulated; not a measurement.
{"formula": "Cu3Ni4NbO12", "space_group": "Cm", "property": "relaxed structure and formation energy", "method": {"name": "r²SCAN+U (U = 2.4 eV on Ni)", "program": "dft", "known_error": "On oxides and halides with a U in our tests, it missed measured formation enthalpies by 0.03 eV per atom and volumes by 1% on average. Its competing phases and elements may have used any of our builds. Put on one zero, their energies agreed within 0.13 meV per atom in nine of ten, but about one magnetic run in fifty ended in another state."}, "notes": ["A learned potential took the relaxation's first steps, and DFT finished it. No distortion of lower symmetry was looked for, except any that an order of spins or orbitals brings, so the crystal may be unstable against one.", "The hull is built from a list of measured and predicted phases of these elements, in the same method. Most of those were relaxed by a learned potential and then loosely by DFT, which in a few left the potential's cell as it was.", "The energies of the metals with a U, and of O₂, F₂ and Cl₂, each have a shift that is fitted to measured formation enthalpies.", "The states at the Fermi level are averaged over about 0.1 eV.", "A label such as Cu1 counts that element's sites, in the structure's order.", "The formation energy is relative to fcc Cu, Ni's fitted energy, bcc Nb and O₂'s fitted energy.", "Our list of phases has no other structure of this formula, so none was compared.", "r²SCAN binds monovalent Cu in oxides too weakly against divalent Cu and the metal, by about 0.1 eV for each Cu atom in our test against measurement. So it makes Cu₂O unstable against CuO and Cu, though the real one is stable.", "r²SCAN+U can choose the wrong magnetic order, or give one to a crystal that really has none."], "caution": "Some of these results are doubtful; see the notes after them.", "values": {"formation_energy_eV_per_atom": -1.144, "energy_above_hull_meV_per_atom": 153, "band_gap_eV": 0.0, "states_at_fermi_level_per_eV_per_atom": 0.18, "unenhanced_sommerfeld_coefficient_mJ_per_K2_per_mol_of_atoms": 0.43, "density_g_per_cm3": 6.32, "volume_Å3_per_atom": 9.34, "magnetic_order": "ferromagnetic", "kind_of_order_is_decided_in_this_method": true, "net_moment_μB_per_formula_unit": 6.0, "dimensions_of_bonding": 3, "is_polar": true, "nearest_neighbours_Å": {"Cu–O": 1.81, "Ni–O": 1.86, "Nb–O": 2.1}, "neighbours": {"Cu1": "5 O (4 at 1.88 and 1 at 2.57 Å) [CuO₄ square, angles 76 to 105°; 2 more O at 2.87 to 2.95 Å]", "Cu2": "4 O (2 at 1.81 and 2 at 1.87 Å) [CuO₄ square, angles 76 to 99°]", "Cu3": "6 O (4 at 1.81 to 1.95 and 2 at 2.60 Å) [CuO₄ square, angles 76 to 103°; 2 more O at 2.83 Å]", "Ni1 and Ni2": "6 O at 1.86 to 2.01 Å [NiO₆ octahedron, angles 77 to 103°]", "Nb": "9 O at 2.10 to 2.48 Å [2 more O at 3.06 Å]", "O1, O3, O5 and O7": "1 Cu at 1.87 to 1.95 Å, 2 Ni at 1.93 to 2.01 Å and 1 Nb at 2.10 to 2.29 Å", "O2 and O6": "2 Ni at 1.93 to 1.95 Å, 1 Cu at 1.88 to 1.94 Å and 1 Nb at 2.42 to 2.48 Å", "O4 and O8": "2 Cu (1 at 1.81 and 1 at 2.57 to 2.60 Å) and 2 Ni at 1.86 to 1.93 Å"}, "shortest_distances_of_other_pairs_Å": {"Ni–Nb": 2.89, "Cu–Ni": 3.08, "Cu–Nb": 3.22, "Ni–Ni": 3.37, "Cu–Cu": 3.52}, "lowest_mixture_of_other_formulas": [{"formula": "Ni7O8", "space_group": "Fm-3m", "share_of_atoms": 0.375, "formation_energy_eV_per_atom": -1.166, "structure_is_from": "our own calculations"}, {"formula": "Cu3O4", "space_group": "P2_1/c", "share_of_atoms": 0.35, "formation_energy_eV_per_atom": -0.753, "structure_is_by_analogy": true}, {"formula": "NiNb2O6", "space_group": "Pbcn", "share_of_atoms": 0.225, "formation_energy_eV_per_atom": -2.65, "structure_is_from": "the Materials Project"}, {"formula": "O2", "share_of_atoms": 0.05}], "energy_above_that_mixture_meV_per_atom": 153}, "structure": {"cell": {"a": 10.15, "b": 7.044, "c": 7.239, "beta": 133.8}, "sites": [["Cu", "2a", 0, 0, 0], ["Cu", "2a", 0.0122, 0, 0.5149], ["Cu", "2a", 0.5021, 0, 0.5104], ["Ni", "4b", 0.2486, 0.2605, 0.4953], ["Ni", "4b", 0.2577, 0.2526, 0.0174], ["Nb", "2a", 0.4519, 0, 0.9213], ["O", "2a", 0.3274, 0, 0.5351], ["O", "2a", 0.3527, 0, 0.1445], ["O", "2a", 0.6488, 0, 0.8783], ["O", "2a", 0.6907, 0, 0.5314], ["O", "4b", 0.0015, 0.2088, 0.8398], ["O", "4b", 0.0045, 0.2115, 0.1621], ["O", "4b", 0.2136, 0.1638, 0.7145], ["O", "4b", 0.3322, 0.3246, 0.3354]], "relaxed_in": "r²SCAN+U (U = 2.4 eV on Ni)", "before_relaxation": {"source": "a calculated one from the Open Quantum Materials Database", "space_group": "Im-3", "cell": {"a": 7.156}, "sites": [["Cu", "6b", 0, 0.5, 0.5], ["Ni", "8c", 0.25, 0.25, 0.25], ["Nb", "2a", 0, 0, 0], ["O", "24g", 0, 0.162, 0.2932]]}}, "notes_on_the_results": {"notes": ["The crystal's relaxation moved far from the starting structure.", "The crystal's relaxation began in space group Im-3 with 20 atoms in the primitive cell, and didn't keep that symmetry.", "Through its 5 O, Cu1 shares edges with 2 Ni and 2 Nb, and corners with 1 Cu (Cu–O–Cu 111°) and 6 Ni. Through its 4 O, Cu2 shares an edge with 1 Nb, and corners with 2 Cu (Cu–O–Cu 105°) and 8 Ni. Through its 6 O, Cu3 shares edges with 4 Ni and 1 Nb, and corners with 3 Cu (Cu–O–Cu 105 to 111°), 4 Ni and 1 Nb. Through its 6 O, Ni1 shares a face with 1 Nb, edges with 2 Cu, and corners with 4 Cu, 6 Ni (Ni–O–Ni 130 to 142°) and 1 Nb. Through its 6 O, Ni2 shares a face with 1 Nb, edges with 1 Cu and 1 Nb, and corners with 5 Cu and 6 Ni (Ni–O–Ni 129 to 141°). Through its 9 O, Nb shares faces with 4 Ni, edges with 4 Cu and 2 Ni, and corners with 1 Cu and 2 Ni.", "Occupations of the d shells' natural orbitals, out of 1 for each spin, with U = 2.4 eV on Ni: Ni2, majority 1.00, 0.99 × 2, 0.92, 0.89 and minority 0.99 × 2, 0.98, 0.23, 0.21; Ni1, majority 1.00, 0.99 × 2, 0.92, 0.87 and minority 0.99, 0.98 × 2, 0.24, 0.22.", "The electrons with a U may settle in several states, and this is the lowest that a search found in this cell.", "The crystal comes out as a metal with its U, which suits insulators: a U favours moments, and an order of charges or orbitals that would open a gap can be missed."]}, "run_times": {"relaxation_and_ground_state": ["The learned potential PET-OMat, first guess at the structure, which DFT may not use (20 atoms): 10 s on 4 vCPUs (AMD EPYC).", "r²SCAN+U single point, 9 runs (20 atoms): from 10 s (6×6×6 k-mesh, light settings) to 46 s (60 k-points, spin-polarised) on 4 vCPUs (AMD EPYC), summing to 3.3 min.", "r²SCAN+U single point, 33 runs: from 13 s (20 atoms, 6×6×6 k-mesh, spin-polarised, light settings) to 2.2 min (40 atoms, 256 k-points, spin-polarised) on 16 vCPUs (AMD EPYC), summing to 24 min.", "r²SCAN+U search for the lowest filling of the orbitals, 4 runs (spin-polarised, light settings): from 25 s (20 atoms, 16 k-points) to 3.0 min (40 atoms, 8 k-points) on 4 vCPUs (AMD EPYC), summing to 5.3 min.", "r²SCAN+U relaxation, 7 runs (spin-polarised): from 19 s (20 atoms, 6×6×6 k-mesh, 6 steps) to 4.1 min (40 atoms, 108 k-points, 15 steps) on 16 vCPUs (AMD EPYC), summing to 16 min.", "r²SCAN+U single point with band energies, 2 runs (20 atoms, 500 k-points, spin-polarised): 67 s (bands at 39 k-points) and 1.9 min (bands at 364 k-points) on 16 vCPUs (AMD EPYC).", "Together these used 12 vCPU-hours."]}}